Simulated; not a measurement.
{"material": "amorphous In₈Se₈₀S₁₂", "family": "infrared chalcogenide glasses", "design": {"base": "Se", "second": "In", "second_percent": 8, "third": "S", "third_percent": 12, "fourth": null, "fourth_percent": 0}, "nominal_atomic_percent": {"In": 8.0, "S": 12.0, "Se": 80.0}, "method": "A learned potential (a NEP) cooled 6 melts of about 100 atoms (starting temperature 1200 K) at 0.7 K/ps, under 0.3 GPa, and another, PET-MAD, annealed them. r²SCAN+rVV10 then relaxed each glass's atoms and volume at 0 K. The melts were cooled under a load, which was chosen to bring six trial glasses near their measured densities. So fast a quench leaves more disorder than a real glass has, and the composition may really crystallise or unmix. VASP then calculated the cells in r²SCAN+rVV10 at one k-point, without spin. A cell counts as relaxed if no force is over 0.15 eV/Å. A learned potential proposes how the ions follow a strain or a field, and directions in which it slides are pinned. That can leave one cell's modulus a fifth too high. The moduli are Voigt's averages, an upper bound. Neighbours are counted within 0.4 Å of the sum of their covalent radii but not across four-membered rings, and their means are over the atoms. The mean bond length averages each kind of bond's median. The formation energy is from the elements' crystals and molecules, whose runs had their own cutoff and k-meshes, with no correction. The electrons' responses are plain r²SCAN's. The spectrum is of independent electrons on a finer mesh, with the empty bands raised by HSE06's shift. Tauc's line is fitted where α is 100,000 to 400,000 per cm. The index is at 1550 nm, from that spectrum alone. The index leaves out the defects' absorption, below the Tauc gap or under 0.25 eV in r²SCAN. A nearly gapless cell's index can be a fifth from the others'.", "check_against_measurements": {"summary": "Against measurements on chalcogenide films and glasses, this method's mean error, and its root-mean-square error in a change, were: density 3% low and 4% (32 cases, and 1 with no value); Young's modulus 14% low and 20% (32 cases); index 7% high and 11% (18 cases); dielectric constant κ 4% high and 24% (8 cases, and 2 with no value); Tauc gap 22% low and 29% (27 cases). Over amorphous materials of all sorts, they were 1% high and 2% for 50 bond lengths, and 1% high and 13% for 53 coordination numbers. Between like materials the Tauc gap did no better than predicting no change. There were too few cases to judge dielectric constant κ. No formation energy or thermal conductivity was compared.", "properties": {"density": {"bar": "met", "least_change_taken_as_resolved": "10%"}, "Young's modulus": {"bar": "missed, with an error in a change of 20%, against a bar of 13% and 44% for predicting no change", "least_change_taken_as_resolved": "22%"}, "refractive index": {"bar": "missed, with an error in a change of 11%, against a bar of 3.5% and 22% for predicting no change", "least_change_taken_as_resolved": "13%"}, "mean bond length": {"bar": "missed, with an error in a change of 2.7% among films, against a bar of 2% and 22% for predicting no change", "least_change_taken_as_resolved": "4%"}, "mean coordination number": {"bar": "missed, with an error in a change of 13% (15% among films), against a bar of 10% and 69% for predicting no change", "least_change_taken_as_resolved": "17%"}}, "failed": {"Tauc gap, between like materials": "an error in a change of 29%, against a bar of 9% and 24% for predicting no change"}}, "remarks": ["Tauc's line is fitted to the cells' mean r²SCAN spectrum of independent electrons, raised by that much, where α is 100,000 to 400,000 cm⁻¹."], "density_g_per_cm3": {"mean": 4.243, "standard_error": 0.033, "cells": 6}, "youngs_modulus_gpa": {"mean": 14.611, "standard_error": 0.757, "cells": 6}, "refractive_index": {"mean": 2.724, "standard_error": 0.045, "cells": 4}, "static_dielectric_constant": {"mean": 10.023, "standard_error": 0.078, "cells": 2}, "tauc_gap_ev": {"mean": 1.39, "standard_error": 0.05, "cells": 4}, "mean_coordination": {"mean": 2.32, "standard_error": 0.014, "cells": 6}, "mean_bond_length_angstrom": {"mean": 2.429, "standard_error": 0.005, "cells": 6}, "formation_energy_ev_per_atom": {"mean": -0.023, "standard_error": 0.004, "cells": 6}, "reuss_lower_bound_on_youngs_modulus_gpa": 13.561, "neighbours": {"In": {"S": {"number": 0.875, "median_distance_angstrom": 2.572}, "Se": {"number": 3.75, "median_distance_angstrom": 2.671}}, "S": {"In": {"number": 0.583, "median_distance_angstrom": 2.572}, "S": {"number": 0.25, "median_distance_angstrom": 2.052}, "Se": {"number": 1.347, "median_distance_angstrom": 2.207}}, "Se": {"In": {"number": 0.375, "median_distance_angstrom": 2.671}, "S": {"number": 0.202, "median_distance_angstrom": 2.207}, "Se": {"number": 1.533, "median_distance_angstrom": 2.361}}}, "spectrum": {"note": "Near and below the gap it includes the defect states that so fast a quench leaves.", "photon_energy_ev": [0.4, 0.9, 1.4, 1.9, 2.4, 2.9, 3.4, 3.9, 4.4], "epsilon_2": [0.0, 3.099, 1.388, 1.963, 4.375, 6.567, 7.732, 7.814, 7.339]}, "notes_on_the_results": {"remarks": ["Cell 2 gave no response to a field. Its gap in r²SCAN is under 0.25 eV, which is too narrow for a finite field.", "Cell 4 gave no response to a field. Its gap in r²SCAN is under 0.25 eV, which is too narrow for a finite field.", "HSE06's highest filled and lowest empty levels at Γ, which may be a defect's, lie 1.19, 0.42, 0.62, 0.21 eV apart in the cells. It puts the six levels on each side of the gap 0.47 eV further apart, on average, than r²SCAN does.", "The cells' own indices are 2.722, 2.845, 2.689, 2.636, and those cells' mean density is 4.252 g/cm³."]}, "run_times": ["melt and quench on a learned NEP in LAMMPS, and an anneal on PET-MAD-S 1.6, 6 runs (100 atoms): 1,183 to 1,254 s each on 4 vCPUs (AMD EPYC).", "r²SCAN+rVV10 relaxation in VASP, 6 runs (100 atoms): 1,102 to 4,316 s each on 16 vCPUs (AMD EPYC, Intel Xeon).", "r²SCAN response to a field in VASP, 2 runs (100 atoms): 3,513 to 4,754 s each on 16 vCPUs (AMD EPYC).", "r²SCAN+rVV10 force constants in VASP, 2 runs (100 atoms): 850 to 1,020 s each on 16 vCPUs (AMD EPYC).", "r²SCAN+rVV10 elastic constants in VASP, 6 runs (100 atoms): 1,152 to 2,282 s each on 16 vCPUs (AMD EPYC).", "HSE06 levels in VASP, 4 runs (100 atoms): 217 to 314 s each on 16 vCPUs (AMD EPYC).", "r²SCAN optical spectrum in VASP, 4 runs (100 atoms): 554 to 1,780 s each on 16 vCPUs (AMD EPYC).", "r²SCAN response to a field in VASP, with no result, 2 runs: 91 to 106 s each on 16 vCPUs (AMD EPYC, Intel Xeon)."]}